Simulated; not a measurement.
{"property": "adsorption energy beyond DFT", "adsorbate": "AlCl3", "adsorbate_name": "aluminium trichloride", "adsorbate_formula": "AlCl3", "surface": "bare Cu₂O(111)", "series": ["Adsorption of the methylaluminium chlorides on bare Cu₂O(111), changing the number of Cl", "Adsorption of compounds of Al on bare Cu₂O(111), changing the ligands", "Adsorption of AlCl3 on bare oxides, changing the oxide"], "definition": "The energy of the slab with one adsorbate, less those of the relaxed clean slab and the free adsorbate, so that a negative one means binding. It has no zero-point, thermal or spin–orbit term.", "slab": "The slab was cut from the bulk crystal, with 4 trilayers, of which the lowest 2 are held. Its back is bare and relaxed. Its cell has 32 O and 64 Cu, and one adsorbate on one side, which is 0.81 per nm².", "structures": "A value beyond DFT is from single points on r²SCAN+rVV10's lattice and structures, and not at its own minimum. The structure with the adsorbate is the lowest found in which it stays whole, from poses that learned potentials proposed. 2 of its Cl are each bonded to 1 Cu of the surface; its Al is bonded to 1 O of the surface.", "methods": {"RPA": "Exact exchange and the RPA's correlation on PBEsol's orbitals, with PAW, cutoffs of 570 eV for the orbitals and 200 eV for the response, and the DFT code's own corrections for that cutoff and for the mesh. It takes the whole slab, without spin, in a cell 22 Å high, with the Γ point, and the free adsorbate in a box. rSE adds renormalised single excitations.", "the functionals": "Plane-wave PAW DFT, with a dipole correction and Gaussian smearing of 0.01 eV, extrapolated to none. r²SCAN+rVV10 relaxed the slabs at a cutoff of 570 eV with the Γ point. rev-vdW-DF2, RPBE-D3, HSE06-D3 and ωB97M-V are self-consistent single points on those structures, at 510 eV (570 for ωB97M-V). D3 is the dftd3 library's, with zero damping for RPBE and Becke–Johnson damping for HSE06. The free adsorbate is in a box, at Γ. The DFT code's cutoffs are the middle of a smooth edge, and its single points have its search for lower electronic states. The slab's runs have no spin, and that with the adsorbate was tested for a magnetic state."}, "known_errors": {"beyond DFT": "This sort of face and adsorbate is unchecked against measurements. Against 25 measured energies of small molecules on bare MgO, TiO₂ and ZnO, RPA+rSE erred by 0.15 eV (24%) on average, nearly all by binding too strongly, which met our marks; RPA erred by 0.09 eV (15%) on average, which met our marks; r²SCAN+rVV10 erred by 0.12 eV (20%) in the same cases. In 76 adsorptions on covalent faces, mostly weak ones (with a median of 0.4 eV), correcting a cluster to CCSD(T) moved RPA+rSE by 0.03 eV (6%) on average, and the RPA alone lay 0.09 eV (17%) from the result. In tests of convergence alone, a finer mesh or a higher response cutoff moved the RPA by 0.01 eV (1%) on average.", "the functionals": "Against 25 measured energies of small molecules on bare MgO, TiO₂ and ZnO, r²SCAN+rVV10 passed our check. It missed them by 0.12 eV on average (20% of their mean), always binding too strongly, and changes between like cases by 0.08 eV (23%). The other methods' errors in the energies were 9% in rev-vdW-DF2, 17% in RPBE-D3, 24% in HSE06-D3 and 19% in ωB97M-V. None of those adsorbates had Al or Cl, so this case counts as unchecked. In 76 adsorptions of molecules on silicon and, less often, its oxide and nitride, mostly weak ones, the mean differences from our values corrected to CCSD(T) were 8% (0.05 eV) for r²SCAN+rVV10, 10% for rev-vdW-DF2, 12% for ωB97M-V, 15% for RPBE-D3 and 17% for HSE06-D3. In 70 random cases, two searches that were at least as thorough as this one differed by over 0.05 eV in five (by up to 1.2 eV, or about 50%), and in a sixth only one of them found a minimum with the molecule whole. So a lower structure is missed in a few per cent or more. In 25 cases, 1.3 to 2 times the area moved the energy by 0.02 eV on average (1%), and 0.19 at most. In 27 cases on nine crystalline faces, a slab half as thick again moved it by 0.01 eV on average (1%) and 0.08 at most, but on rutile TiO₂(110) the thickness moved it by up to 0.3 eV (12%)."}, "notes": ["This is the stoichiometric face, whose singly bonded Cu have sunk sideways, 1.6 Å from their sites, and move easily. A face without them may be more stable, and wasn't tried.", "The energies count from a single molecule, but its vapour can be largely dimers or larger clusters, from which it would bind less strongly.", "The energies here count from a higher, metastable form."], "doubts": ["Some of these results are doubtful; see the notes after them."], "adsorption_energy_eV": {"RPA+rSE": -3.83, "RPA": -3.37, "r²SCAN+rVV10": -3.43, "rev-vdW-DF2": -3.1, "RPBE-D3": -3.04, "HSE06-D3": -3.93, "ωB97M-V": -3.89}, "agreement": "All the methods agree on the sign.", "parts_of_RPA+rSE_eV": {"without_correlation": -3.79, "RPA_correlation": 0.42, "single_excitations": -0.46}, "structure": {"about": "In Å, from the slab's nearest atom, with z along the outward normal.", "cell_ang": [[11.965, 0.0, 0.0], [-5.982, 10.362, 0.0], [0.0, 0.0, 30.0]], "adsorbate": ["Al 0.04 0.52 1.67", "Cl 1.97 1.61 1.79", "Cl -0.05 -0.98 3.12", "Cl -1.72 1.86 1.80"], "nearest_atoms_of_the_slab": ["O 0.00 0.00 0.00", "Cu -2.38 1.83 -0.31", "Cu 2.72 1.56 -0.30", "Cu 0.19 1.69 -0.95", "Cu 1.49 -0.90 -0.65", "Cu -1.34 -1.12 -0.60", "Cu -1.35 4.43 -0.45", "Cu 1.97 4.15 -0.53", "O -2.87 5.02 0.33", "O 0.25 3.59 -0.86", "O 3.52 4.66 0.26", "Cu -4.16 3.99 -0.37"]}, "notes_on_the_results": {"doubts": ["An atom of the slab more than 5 Å from the adsorbate moved by 1.7 Å, so the value may depend on the size of the cell."]}, "run_times": ["the RPA on PBEsol's orbitals, in the DFT code (100 atoms): 67 s on one H100.", "the RPA on PBEsol's orbitals, in the DFT code (96 atoms): 57 s on one H200.", "the RPA on PBEsol's orbitals, for the free adsorbate, in the DFT code (4 atoms): 21 s on one H100."]}